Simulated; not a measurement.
{"formula": "BaYMn2O5", "space_group": "P4/nmm", "property": "shifts of the vibrations at Γ with pressure", "method": {"name": "harmonic modes at Γ, from force constants by displacements in r²SCAN+U, in cells with 2% less and more volume, with the shape and atoms relaxed, in the same magnetic order", "program": "The DFT code, with our own scripts for the modes and their slopes", "known_error": "In our only test on a metal, Sb, the slope was nearly twice the measured one, while in 14 insulators without moments, half of 62 measured slopes, all under 10 cm⁻¹ per GPa, were met within 0.4."}, "notes": ["A Grüneisen parameter is −d ln ν/d ln V, and a slope is that times the frequency over the bulk modulus, both at zero pressure and 0 K.", "In our tests, two codes' Grüneisen parameters differed by up to 0.15 for lines above 170 cm⁻¹, and mostly by up to 0.4 for those from 90 to 150, and none under 90 was compared. For a line near 90 cm⁻¹ that pressure softens fast, they were −5.9 and −4.4.", "In our tests on 20 non-magnetic metals in r²SCAN, 1.5 times the k-points along each axis changed the highest line's Grüneisen parameter by 3% or less in 18, and by 10 and 14% in the other two.", "The k-points can move a metal's low modes far: in our tests a denser mesh raised one by half in one metal, and made a large imaginary one real in another.", "The remaining notes are on the crystal's structure and ground state.", "r²SCAN+U can choose the wrong magnetic order, or give one to a crystal that really has none."], "caution": "Some of these results are doubtful; see the notes after them.", "values": {"highest_mode_slope_cm-1_per_GPa": 5.2, "highest_mode_gruneisen_parameter": 1.15, "least_gruneisen_parameter_of_modes_from_50_cm-1": null, "modes": [{"frequency_cm-1": 52, "symmetry": "A2g", "allowed_in": "neither Raman nor infrared", "gruneisen_parameter": 34.0, "slope_cm-1_per_GPa": 14.3, "kinetic_energy_and_motion": "O 100%"}, {"frequency_cm-1": 69, "symmetry": "B1g", "allowed_in": "Raman", "gruneisen_parameter": 5.0, "slope_cm-1_per_GPa": 2.8, "kinetic_energy_and_motion": "Ba 91%"}, {"frequency_cm-1": 92, "symmetry": "Eu", "allowed_in": "infrared", "gruneisen_parameter": 2.2, "slope_cm-1_per_GPa": 1.7, "kinetic_energy_and_motion": "Ba 63%, Y 25%"}, {"frequency_cm-1": 100, "symmetry": "A2u", "allowed_in": "infrared", "gruneisen_parameter": 5.9, "slope_cm-1_per_GPa": 4.8, "kinetic_energy_and_motion": "Ba 62%, O 24%"}, {"frequency_cm-1": 109, "symmetry": "Eg", "allowed_in": "Raman", "gruneisen_parameter": 1.9, "slope_cm-1_per_GPa": 1.7, "kinetic_energy_and_motion": "Ba 93%"}, {"frequency_cm-1": 139, "symmetry": "B1u", "allowed_in": "neither Raman nor infrared", "gruneisen_parameter": 6.5, "slope_cm-1_per_GPa": 7.4, "kinetic_energy_and_motion": "O 100%"}, {"frequency_cm-1": 145, "symmetry": "A1g", "allowed_in": "Raman", "gruneisen_parameter": null, "slope_cm-1_per_GPa": null, "kinetic_energy_and_motion": "Mn 86%"}, {"frequency_cm-1": 146, "symmetry": "Eg", "allowed_in": "Raman", "gruneisen_parameter": 1.9, "slope_cm-1_per_GPa": 2.3, "kinetic_energy_and_motion": "Mn 65%, O 33%"}, {"frequency_cm-1": 153, "symmetry": "B1g", "allowed_in": "Raman", "gruneisen_parameter": 2.6, "slope_cm-1_per_GPa": 3.3, "kinetic_energy_and_motion": "Y 91%"}, {"frequency_cm-1": 155, "symmetry": "Eg", "allowed_in": "Raman", "gruneisen_parameter": 1.6, "slope_cm-1_per_GPa": 2.0, "kinetic_energy_and_motion": "Y 83%"}, {"frequency_cm-1": 173, "symmetry": "Eu", "allowed_in": "infrared", "gruneisen_parameter": 2.04, "slope_cm-1_per_GPa": 2.9, "kinetic_energy_and_motion": "Y 53%, Mn 25%, O 19%"}, {"frequency_cm-1": 189, "symmetry": "A1u", "allowed_in": "neither Raman nor infrared", "gruneisen_parameter": 3.53, "slope_cm-1_per_GPa": 5.5, "kinetic_energy_and_motion": "O 100%"}, {"frequency_cm-1": 199, "symmetry": "A2u", "allowed_in": "infrared", "gruneisen_parameter": null, "slope_cm-1_per_GPa": null, "kinetic_energy_and_motion": "Mn 84%, O 16%; stretches Mn–O"}, {"frequency_cm-1": 207, "symmetry": "Eg", "allowed_in": "Raman", "gruneisen_parameter": 1.91, "slope_cm-1_per_GPa": 3.2, "kinetic_energy_and_motion": "O 89%"}, {"frequency_cm-1": 221, "symmetry": "A2u", "allowed_in": "infrared", "gruneisen_parameter": null, "slope_cm-1_per_GPa": null, "kinetic_energy_and_motion": "Y 69%, Mn 24%"}, {"frequency_cm-1": 223, "symmetry": "Eu", "allowed_in": "infrared", "gruneisen_parameter": 3.58, "slope_cm-1_per_GPa": 6.5, "kinetic_energy_and_motion": "O 99%"}, {"frequency_cm-1": 242, "symmetry": "A1g", "allowed_in": "Raman", "gruneisen_parameter": 1.63, "slope_cm-1_per_GPa": 3.2, "kinetic_energy_and_motion": "Mn 91%"}, {"frequency_cm-1": 243, "symmetry": "Eu", "allowed_in": "infrared", "gruneisen_parameter": null, "slope_cm-1_per_GPa": null, "kinetic_energy_and_motion": "O 97%"}, {"frequency_cm-1": 290, "symmetry": "A2u", "allowed_in": "infrared", "gruneisen_parameter": null, "slope_cm-1_per_GPa": null, "kinetic_energy_and_motion": "O 55%, Mn 36%"}, {"frequency_cm-1": 306, "symmetry": "Eu", "allowed_in": "infrared", "gruneisen_parameter": null, "slope_cm-1_per_GPa": null, "kinetic_energy_and_motion": "Mn 72%, O 28%"}, {"frequency_cm-1": 333, "symmetry": "B2g", "allowed_in": "Raman", "gruneisen_parameter": 1.75, "slope_cm-1_per_GPa": 4.8, "kinetic_energy_and_motion": "O 100%"}, {"frequency_cm-1": 333, "symmetry": "Eg", "allowed_in": "Raman", "gruneisen_parameter": null, "slope_cm-1_per_GPa": null, "kinetic_energy_and_motion": "O 51%, Mn 42%"}, {"frequency_cm-1": 346, "symmetry": "A1g", "allowed_in": "Raman", "gruneisen_parameter": null, "slope_cm-1_per_GPa": null, "kinetic_energy_and_motion": "O 95%; stretches Mn–O"}, {"frequency_cm-1": 349, "symmetry": "Eg", "allowed_in": "Raman", "gruneisen_parameter": 1.75, "slope_cm-1_per_GPa": 5.0, "kinetic_energy_and_motion": "O 93%"}, {"frequency_cm-1": 350, "symmetry": "Eu", "allowed_in": "infrared", "gruneisen_parameter": null, "slope_cm-1_per_GPa": null, "kinetic_energy_and_motion": "Mn 57%, O 43%"}, {"frequency_cm-1": 379, "symmetry": "Eg", "allowed_in": "Raman", "gruneisen_parameter": null, "slope_cm-1_per_GPa": null, "kinetic_energy_and_motion": "Mn 51%, O 43%"}, {"frequency_cm-1": 383, "symmetry": "A2u", "allowed_in": "infrared", "gruneisen_parameter": null, "slope_cm-1_per_GPa": null, "kinetic_energy_and_motion": "O 89%; stretches Mn–O"}, {"frequency_cm-1": 420, "symmetry": "B2g", "allowed_in": "Raman", "gruneisen_parameter": 1.64, "slope_cm-1_per_GPa": 5.6, "kinetic_energy_and_motion": "O 100%; stretches Mn–O"}, {"frequency_cm-1": 420, "symmetry": "B1g", "allowed_in": "Raman", "gruneisen_parameter": null, "slope_cm-1_per_GPa": null, "kinetic_energy_and_motion": "O 100%"}, {"frequency_cm-1": 432, "symmetry": "B1u", "allowed_in": "neither Raman nor infrared", "gruneisen_parameter": 1.52, "slope_cm-1_per_GPa": 5.4, "kinetic_energy_and_motion": "O 100%; stretches Mn–O"}, {"frequency_cm-1": 442, "symmetry": "A1g", "allowed_in": "Raman", "gruneisen_parameter": null, "slope_cm-1_per_GPa": null, "kinetic_energy_and_motion": "O 92%"}, {"frequency_cm-1": 505, "symmetry": "B2u", "allowed_in": "neither Raman nor infrared", "gruneisen_parameter": 0.61, "slope_cm-1_per_GPa": 2.5, "kinetic_energy_and_motion": "O 100%"}, {"frequency_cm-1": 513, "symmetry": "A1g", "allowed_in": "Raman", "gruneisen_parameter": 1.85, "slope_cm-1_per_GPa": 7.8, "kinetic_energy_and_motion": "O 91%; stretches Mn–O"}, {"frequency_cm-1": 530, "symmetry": "A2u", "allowed_in": "infrared", "gruneisen_parameter": 1.62, "slope_cm-1_per_GPa": 7.0, "kinetic_energy_and_motion": "O 92%; stretches Mn–O"}, {"frequency_cm-1": 549, "symmetry": "Eg", "allowed_in": "Raman", "gruneisen_parameter": 1.01, "slope_cm-1_per_GPa": 4.6, "kinetic_energy_and_motion": "O 88%; stretches Mn–O"}, {"frequency_cm-1": 557, "symmetry": "Eu", "allowed_in": "infrared", "gruneisen_parameter": 1.15, "slope_cm-1_per_GPa": 5.2, "kinetic_energy_and_motion": "O 89%; stretches Mn–O"}], "bulk_modulus_GPa": 122, "percent_change_of_axes_for_1_percent_of_volume": {"a": 0.21, "c": 0.59}}, "structure": {"origin_choice": 2, "cell": {"a": 5.564, "c": 7.611}, "sites": [["Ba", "2a", 0.75, 0.25, 0], ["Y", "2b", 0.75, 0.25, 0.5], ["Mn", "2c", 0.25, 0.25, 0.2604], ["Mn", "2c", 0.25, 0.25, 0.7253], ["O", "2c", 0.25, 0.25, 0.9952], ["O", "8j", 0.0063, 0.0063, 0.6841]], "relaxed_in": "r²SCAN+U (U = 1.7 eV on Mn)", "starting_structure": "a measured one from the Crystallography Open Database"}, "ground_state": {"method": "r²SCAN+U", "program": "dft", "energy_above_hull_meV_per_atom": 0, "magnetic_order": "antiferromagnetic", "kind_of_order_is_decided_in_this_method": false}, "notes_on_the_results": {"notes": ["In frozen waves, with the same functional and other k-points, the mode nearest to the one at 52 cm⁻¹ lies at 37, so that frequency is doubtful.", "In frozen waves, with the same functional and other k-points, the mode nearest to the one at 306 cm⁻¹ lies at 320, so that frequency is doubtful.", "The lines at 145, 199, 221, 243, 290, 306, 333, 346, 350, 379, 383, 420 and 442 cm⁻¹ move too unevenly on the two sides to have a single slope. Squeezing and stretching give Grüneisen parameters of 9.22 and −6.42 at 145 cm⁻¹; 13.89 and −2.65 at 199 cm⁻¹; 1.24 and 0.39 at 221 cm⁻¹; −0.59 and 0.84 at 243 cm⁻¹; −0.68 and 0.98 at 290 cm⁻¹; 9.34 and 4.30 at 306 cm⁻¹; 6.63 and 3.19 at 333 cm⁻¹; 3.78 and −6.05 at 346 cm⁻¹; −4.08 and −1.48 at 350 cm⁻¹; −2.79 and −0.97 at 379 cm⁻¹; 0.91 and −6.06 at 383 cm⁻¹; 0.57 and 0.16 at 420 cm⁻¹; −0.14 and 0.28 at 442 cm⁻¹. Any other figure for such a line is the mean of the two sides', and counts as no value.", "The line at 52 cm⁻¹ would turn imaginary within the range of volume, so its slope holds only close to the relaxed crystal.", "If it's really a metal, free electrons largely hide the infrared lines.", "A separate calculation of its harmonic spectrum, by frozen waves, found no imaginary mode at its own wavevectors.", "The remaining notes are on the crystal's structure and ground state.", "The Mn ions lie on a symmetry axis and, by a rough count from the net moment, may have their d level partly filled, and no run started from a Jahn–Teller distortion that alternates from ion to ion. So r²SCAN+U could have missed a gap that needs such a distortion, or an order of the orbitals or charges.", "The crystal comes out as a metal with its U, which suits insulators: a U favours moments, and an order of charges or orbitals that would open a gap can be missed."]}, "run_times": {"this_property": ["r²SCAN+U relaxation in a fixed cell, 5 runs (18 atoms, 392 k-points, spin-polarised): from 71 s to 1.9 min (both of those: 6 steps) on 16 vCPUs (AMD EPYC), summing to 7.7 min.", "r²SCAN+U finite-difference Γ-point phonons with their ground state, 3 runs (18 atoms, 392 k-points, spin-polarised): 29 to 61 min each on 16 vCPUs, summing to 2.1 h.", "Together these used 35 vCPU-hours."]}}